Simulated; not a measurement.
{"formula": "Ba3Ga2Bi4", "space_group": "C2/c", "property": "Bader charges", "method": {"name": "r²SCAN+rVV10, with Bader's analysis of the density", "program": "our DFT code", "known_error": "In our tests on over 100 crystals, our DFT code's and VASP's mean charges of an element differed by 0.01 e in the median, and by about 0.3 e at most, in perchlorates, where our DFT code's match a calculation with all the electrons."}, "notes": ["Sites are numbered by element in the order of the structure's list, and are given only where an element's atoms differ by 0.05 e or more.", "A Bader charge is not an oxidation state: in a salt it's usually smaller, and in an alloy it also counts how the atoms share the space.", "Our own script averages the atoms' charges, and gives any maximum of the density on a bond between two like atoms of a non-metal or metalloid to those atoms.", "The values leave out spin–orbit coupling.", "The remaining notes are on the crystal's structure and ground state.", "Without spin–orbit coupling, the gap in r²SCAN+rVV10 of a compound of Pb, Bi or Po can be far wider than the real one, as it is in PbTe and Bi₂Te₃.", "With spin–orbit coupling a gap in r²SCAN+rVV10 is usually too narrow, so it needn't be nearer the real one than the gap without."], "caution": "The crystal's structure or ground state is in some doubt; see the notes after the results.", "values": {"mean_charges_e": {"Ba": 1.29, "Ga": 0.22, "Bi": -1.07}, "charges_of_unlike_sites_e": {"Bi1": -1.13, "Bi2": -1.01}, "mean_basin_volumes_Å3": {"Ba": 31.5, "Ga": 22.9, "Bi": 49.8}}, "structure": {"cell": {"a": 15.194, "b": 11.827, "c": 7.552, "beta": 89.24}, "sites": [["Ba", "4e", 0, 0.1032, 0.25], ["Ba", "8f", 0.125, 0.3783, 0.5265], ["Ga", "8f", 0.2043, 0.1162, 0.9277], ["Bi", "8f", 0.119, 0.3222, 0.0196], ["Bi", "8f", 0.1545, 0.0881, 0.5809]], "relaxed_in": "r²SCAN+rVV10", "starting_structure": "a guess, made by putting other elements into a known structure and scaling its cell"}, "ground_state": {"method": "r²SCAN+rVV10", "program": "our DFT code", "energy_above_hull_meV_per_atom": 78, "magnetic_order": "none"}, "notes_on_the_results": {"notes": ["The remaining notes are on the crystal's structure and ground state.", "Started from a learned potential's guess instead, DFT relaxes the crystal into another form, with space group C2/c and 37.71 Å³ per atom, which is 3 meV per atom lower.", "Spin–orbit coupling takes the ground state's density of states at the Fermi level from 0.00 to 0.04 per eV per atom."]}, "run_times": {"this_property": ["Our DFT code, r²SCAN+rVV10 single point with Bader charges (18 atoms, 72 k-points): 30 s on 16 vCPUs (Intel Xeon)."]}}